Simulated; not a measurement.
{"formula": "AgGaGeSe4", "space_group": "I-4", "property": "Seebeck coefficient against doping and temperature", "of": {"carriers": "holes"}, "method": {"name": "Boltzmann equation at a constant relaxation time, on r²SCAN's bands with spin–orbit coupling and without rVV10", "program": "The DFT code and BoltzTraP2 26.3.1", "known_error": "In our only tests with gaps over 1 eV in r²SCAN, on three oxides and TiCoSb, whose gaps reach 2.2 eV, it fell short of all 14 measured coefficients, typically by a third."}, "notes": ["BoltzTraP2 interpolated the bands from 455 k-points that symmetry leaves distinct, and misses further points near the edges by about 1 meV.", "Each mass is that of one parabolic band with as many holes and the same conductivity or Seebeck coefficient.", "The values without an axis are for grains of all orientations side by side.", "While one sign of carrier conducts, the coefficient depends on how the relaxation time changes with energy, and not on its length. The second set of values has scattering in proportion to the density of states, which in doped crystals missed measurements by more, nearly always falling short, and sometimes had the wrong sign.", "Doping only moves the Fermi level in the static crystal's bands, which is crude at 10²¹ per cm³. Phonon drag and polarons are left out, and whether the crystal can be so doped or so heated isn't calculated.", "The remaining notes are on the crystal's structure and ground state.", "r²SCAN+rVV10 puts Cu's and Ag's filled d levels too high, so such a compound's gap is typically 0.6 to 1.1 eV too narrow, and can close."], "caution": "Some of these results are doubtful; see the notes after them.", "structure": {"cell": {"a": 5.887, "c": 10.25}, "sites": [["Ag", "2a", 0, 0, 0], ["Ga", "2b", 0, 0, 0.5], ["Ge", "2c", 0, 0.5, 0.25], ["Se", "8g", 0.2343, 0.2349, 0.3615]], "relaxed_in": "r²SCAN+rVV10", "starting_structure": "a calculated one from the Alexandria database"}, "values": {"net_doping_per_cm3": [1e+18, 1e+19, 1e+20, 1e+21], "seebeck_coefficient_microvolt_per_K": {"300 K": [738, 540, 344, 154], "600 K": [791, 593, 394, 194], "900 K": [812, 614, 415, 214]}, "seebeck_coefficient_with_scattering_by_density_of_states_microvolt_per_K": {"300 K": [548, 352, 182, 109], "600 K": [723, 526, 332, 165], "900 K": [761, 586, 390, 201]}, "seebeck_coefficient_by_axis_microvolt_per_K": {"a": {"300 K": [734, 536, 341, 152], "600 K": [789, 591, 392, 192], "900 K": [811, 613, 414, 214]}, "c": {"300 K": [747, 549, 353, 161], "600 K": [796, 597, 399, 198], "900 K": [813, 614, 416, 214]}}, "conductivity_over_relaxation_time_1e18_per_ohm_m_s": {"300 K": [0.019, 0.19, 1.9, 18], "600 K": [0.015, 0.15, 1.5, 14], "900 K": [0.013, 0.13, 1.3, 12]}, "conductivity_over_relaxation_time_by_axis_1e18_per_ohm_m_s": {"a": {"300 K": [0.021, 0.21, 2.1, 19], "600 K": [0.017, 0.17, 1.6, 15], "900 K": [0.014, 0.14, 1.3, 13]}, "c": {"300 K": [0.015, 0.15, 1.5, 15], "600 K": [0.013, 0.13, 1.3, 12], "900 K": [0.011, 0.11, 1.1, 10]}}, "undoped_seebeck_coefficient_microvolt_per_K": {"900 K": -545}, "undoped_seebeck_coefficient_with_scattering_by_density_of_states_microvolt_per_K": {"900 K": -858}, "undoped_seebeck_coefficient_by_axis_microvolt_per_K": {"a": {"900 K": -602}, "c": {"900 K": -315}}, "undoped_conductivity_over_relaxation_time_1e18_per_ohm_m_s": {"900 K": 0.00043}, "undoped_conductivity_over_relaxation_time_by_axis_1e18_per_ohm_m_s": {"a": {"900 K": 0.00051}, "c": {"900 K": 0.00026}}, "undoped_carriers_of_each_sign_per_cm3": {"900 K": 7000000000000000.0}, "fermi_level_below_the_valence_band_top_eV": {"300 K": [-0.13, -0.07, -0.01, 0.06], "600 K": [-0.34, -0.23, -0.11, 0.03], "900 K": [-0.57, -0.39, -0.21, -0.02]}, "conductivity_mass_in_electron_masses": {"300 K": [1.5, 1.5, 1.5, 1.6], "600 K": [1.8, 1.8, 1.8, 2.0], "900 K": [2.2, 2.2, 2.3, 2.4]}, "seebeck_mass_in_electron_masses": {"300 K": [6.6, 6.6, 6.7, 6.4], "600 K": [5.0, 5.0, 5.0, 4.6], "900 K": [3.9, 3.9, 3.9, 3.6]}, "highest_power_factor_over_relaxation_time_1e10_W_per_m_K2_s": {"300 K": 43, "600 K": 54, "900 K": 54}, "doping_at_that_power_factor_per_cm3": {"300 K": 8e+20, "600 K": 1e+21, "900 K": 1e+21}, "seebeck_coefficient_at_that_power_factor_microvolt_per_K": {"300 K": 173, "600 K": 194, "900 K": 214}, "gap_of_these_bands_eV": 1.63}, "ground_state": {"method": "r²SCAN+rVV10", "program": "dft", "energy_above_hull_meV_per_atom": 8, "magnetic_order": "none"}, "notes_on_the_results": {"notes": ["The bands have a gap of 1.63 eV, against a gap of 1.68 eV without spin–orbit coupling.", "Within 0.3 eV of their top, the valence bands have maxima at Γ (one valley), at a point near k = (0.63, 0.1, 0) (4 valleys, in one spin–orbit branch, 0.03 eV lower), at a point near k = (0.63, 0.11, 0.01) (4 valleys, in one spin–orbit branch, 0.05 eV lower) and at Γ (one valley, 0.05 eV lower). Here k is in the reciprocal axes of the conventional cell. Valleys with a barrier of under 15 meV between them count as one. Where the coupling parts the spins, a valley that is named for a point may lie beside it.", "At 900 K and light doping, the undoped crystal's own electrons and holes shrink the second set's values, which then hang on the gap.", "The undoped values hang on the gap, and the coefficient above all on the assumption that electrons and holes have the same relaxation time. At 900 K they hold only for a perfect crystal, since a real one's defects can outnumber so few carriers. At 900 K the coefficient can be tens of μV/K off, since the sums count no state over 18 kT from the Fermi level. At 300 and 600 K the gap is too wide for the sums to give them.", "The highest power factor is sought among the dopings of 10¹⁷ to 10²¹ per cm³ that give the coefficient the carriers' own sign, and leave the Fermi level within 0.5 eV of the gap. At 600 and 900 K it is still rising at one of those limits.", "The remaining notes are on the crystal's structure and ground state.", "The crystal lies 8 meV per atom above another structure of this formula, one from our own calculations in space group I-4 too but with its atoms arranged differently."]}, "run_times": {"this_property": ["r²SCAN single point, 2 runs (7 atoms): 9 s (4×4×4 k-mesh) and 16 s (245 k-points) on 4 vCPUs (AMD EPYC).", "r²SCAN single point with band energies, 3 runs (7 atoms, 4×4×4 k-mesh): from 10 s (bands at 13 k-points) to 15 s (bands at 63 k-points) on 4 vCPUs (AMD EPYC), summing to 35 s.", "r²SCAN+SOC single point with band energies, 3 runs (7 atoms, 4×4×4 k-mesh): from 14 s (bands at 39 k-points) to 49 s (bands at 218 k-points) on 16 vCPUs, summing to 98 s.", "BoltzTraP2, band interpolation and Boltzmann transport (7 atoms, 12 bands, 455 irreducible k-points): 5 s on 4 vCPUs (AMD EPYC).", "BoltzTraP2, band interpolation and search for valleys (7 atoms, 12 bands, 455 irreducible k-points): 3 s on 4 vCPUs (AMD EPYC).", "Together these used 31 vCPU-minutes."]}}